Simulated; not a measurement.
{"formula": "AgCuAl2O4", "space_group": "P-6m2", "property": "point defect", "of": {"defect": "interstitial O"}, "method": {"name": "r²SCAN supercell at one k-point, searched from several starting structures in PBEsol, corrected for its size, and set against HSE06's band edges", "program": "VASP 6.6.1, with our DFT code for the band edges and the permittivity, and pydefect 0.10.1 for the correction", "known_error": "This sort of defect wasn't checked systematically, but donors' levels deeper than 0.1 eV were 0.4 eV from measured ones on average, and anion vacancies' 0.6 eV; formation energies were 0.5 eV off for Schottky and Frenkel pairs, nearly all in halides, and a like calculation of neutral oxygen vacancies was 0.8 eV off."}, "notes": ["Charges from 0 to −2 were calculated, in a supercell of 96 atoms whose images lie 9.9 Å apart. There, at one mean-value k-point, away from Γ, VASP relaxed nine defect structures with PBEsol, and then, with r²SCAN, the best at each charge that the defect held. A relaxation stops, often at its first step in the second functional, once it is predicted to gain under 4 meV more in the first or 8 meV in the second, and that gain is counted. One that runs out of steps may have up to 50 meV left. The size correction (after Kumagai and Oba) uses a static permittivity of 7.4 to 10.7 by axis.", "O₂ is taken as no richer than at 1000 K and 1 bar, and all else is at 0 K.", "Each charge's spin was chosen in PBEsol, at a k-point that splits degenerate levels, so a higher one may be the true one. Only its likeliest places were calculated, so a lower one may have been missed. Only the nearest neighbours are listed, so longer bonds may be left out.", "The remaining notes are on the crystal's structure and ground state.", "r²SCAN binds monovalent Cu in oxides too weakly against divalent Cu and the metal, by about 0.1 eV for each Cu atom in our test against measurement. So it makes Cu₂O unstable against CuO and Cu, though the real one is stable.", "r²SCAN puts Cu's and Ag's filled d levels too high, so such a compound's gap is typically 0.8 to 1.5 eV too narrow, and can close."], "structure": {"cell": {"a": 2.864, "c": 11.775}, "sites": [["Ag", "1a", 0, 0, 0], ["Cu", "1d", "1/3", "2/3", 0.5], ["Al", "2i", "2/3", "1/3", 0.2606], ["O", "2g", 0, 0, 0.1794], ["O", "2h", "1/3", "2/3", 0.3421]], "relaxed_in": "r²SCAN", "starting_structure": "a calculated one from the Open Quantum Materials Database"}, "values": {"host_band_gap_eV": 2.34, "stable_charges": null, "transition_levels": [{"charges": "0/-1", "above_valence_band_eV": null, "below_conduction_band_eV": null}, {"charges": "-1/-2", "above_valence_band_eV": null, "below_conduction_band_eV": null}], "formation_energy_with_fermi_level_at_valence_band_top_eV": {"0": 3.95, "-1": null, "-2": 6.84}, "formation_energy_with_fermi_level_in_mid_gap_eV": 3.95, "growth_for_these_energies": {"favours_the_defect": "most", "chemical_potentials_from_elements_at_0_K_eV": {"O": -1.1}, "in_equilibrium_with": ["the phases into which the crystal would decompose, in its place", "O₂ gas at 1000 K and 1 bar"]}, "opposite_growth": {"chemical_potentials_from_elements_at_0_K_eV": {"O": -1.32}, "in_equilibrium_with": ["the phases into which the crystal would decompose, in its place", "elemental Ag", "solid Al₂O₃ from the Materials Project", "solid CuAlO₂ from the Materials Project"], "adds_to_formation_energy_eV": 0.23}, "unpaired_electrons": {"0": 0, "-1": 1, "-2": 0}}, "ground_state": {"method": "r²SCAN", "program": "our DFT code", "energy_above_hull_meV_per_atom": 27, "magnetic_order": "none"}, "notes_on_the_results": {"notes": ["Aligned by the mean electrostatic potential, HSE06's valence-band top lies 0.83 eV below r²SCAN's, and its conduction-band bottom 0.20 eV above r²SCAN's, whose gap is 1.31 eV with the supercell's settings. Unless it is said below, a deep level stays put while those edges move, so its depth changes by that edge's shift.", "At a charge of −2, it has 1 Al at 1.83 Å and 3 Ag at 2.10 Å. At a charge of −1, with one unpaired electron and 39% of the atoms' spin on one O, it has 3 Ag at 2.04 to 2.17 Å, 1 Al at 2.06 Å and 2 O at 2.33 Å. At a charge of 0, it has 1 O at 1.44 Å.", "These energies put the crystal 27 meV per atom above its competing phases of other formulas, which is within the functional's error, so it is taken as level with them, which narrows the chemical potentials' range or fixes them. From its element at 0 K, whatever else that would form, it costs 1.10 eV less.", "The following capture's numbers are only for information, and aren't settled, since the energy of one of its two charges isn't. At a charge of −1 the defect can capture a hole from the valence-band top, which frees 1.33 eV. The energy that the atoms then give to phonons is uncertain, since before they move the captured carrier may lie partly in a band, so it isn't given, and nor is what follows from it. Any error in HSE06's gap passes into these energies.", "No run was made at a positive charge, since the search stops where PBEsol shows no level of the defect's own for more holes, so such a state isn't ruled out.", "This method gives each carrier all of its band edge's move from r²SCAN to HSE06, or none of it, though a carrier may really take a part. Carriers that several atoms near the defect share are given none, which may leave the calculated state too low at a charge of −1. So the energy at a charge of −1 turns on that, and isn't settled. That leaves the list of stable charges and the levels (0/−1) and (−1/−2) unsettled.", "These numbers aren't settled, and are only for information. The charges that came out stable are 0, −1 and −2. With the Fermi level at the valence-band top, the formation energy came out at 5.28 eV at a charge of −1. Counted from the valence-band top, the runs put the level (0/−1) at 1.33 eV and the level (−1/−2) at 1.55 eV."]}, "run_times": {"this_property": ["Our DFT code, r²SCAN single point (8 atoms, 128 k-points): 7 s on 4 vCPUs (AMD EPYC).", "Our DFT code, HSE06 single point with band energies (8 atoms, 300 k-points, bands at 4 k-points): 55 s on 16 vCPUs (AMD EPYC).", "Our DFT code, r²SCAN single point with band energies (8 atoms, 300 k-points, bands at 4 k-points): 6 s on 4 vCPUs (AMD EPYC).", "Our DFT code, r²SCAN DFPT Γ-point phonons, permittivity and Born charges with their ground state (8 atoms, 300 k-points, further k-points of its own for the field's response): 18 s on 16 vCPUs (AMD EPYC).", "pydefect, finite-size charge corrections, 14 runs: 2 to 10 s each on 4 vCPUs (AMD EPYC), summing to 63 s.", "Its runs, timed or not, include those on the perfect crystal, and any on an element, but not those behind its hull of competing phases."]}}